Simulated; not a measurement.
{"formula": "Tl2PbS2", "space_group": "P-3m1", "property": "Bader charges", "method": {"name": "r²SCAN+rVV10, with Bader's analysis of the density", "program": "our DFT code", "known_error": "In our tests on over 100 crystals, our DFT code's and VASP's mean charges of an element differed by 0.01 e in the median, and by about 0.3 e at most, in perchlorates, where our DFT code's match a calculation with all the electrons."}, "notes": ["A Bader charge is not an oxidation state: in a salt it's usually smaller, and in an alloy it also counts how the atoms share the space.", "Our own script averages the atoms' charges, and gives any maximum of the density on a bond between two like atoms of a non-metal or metalloid to those atoms.", "Electrons between the atoms, as in an electride, count as an atom's unless the density has a maximum there.", "The values leave out spin–orbit coupling."], "caution": "The crystal's structure or ground state is in some doubt; see the notes after the results.", "structure": {"cell": {"a": 4.147, "c": 9.602}, "sites": [["Tl", "2d", "1/3", "2/3", 0.3543], ["Pb", "1a", 0, 0, 0], ["S", "2d", "1/3", "2/3", 0.8198]], "relaxed_in": "r²SCAN+rVV10", "starting_structure": "a calculated one from the Open Quantum Materials Database"}, "values": {"mean_charges_e": {"Tl": 0.48, "Pb": 1.06, "S": -1.01}, "mean_basin_volumes_Å3": {"Tl": 32.1, "Pb": 23.9, "S": 27.4}}, "ground_state": {"method": "r²SCAN+rVV10", "program": "our DFT code", "energy_above_hull_meV_per_atom": 6, "magnetic_order": "none"}, "notes_on_the_results": {"notes": ["The remaining notes are on the crystal's structure and ground state.", "The ground state's bands, in r²SCAN+rVV10, touch or overlap only slightly, and that functional can close a real gap."]}, "run_times": {"this_property": ["Our DFT code, r²SCAN+rVV10 single point with Bader charges (5 atoms, 324 k-points): 12 s on 4 vCPUs (Intel Xeon)."]}}